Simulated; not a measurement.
{"formula": "C10H8CdN6Se2", "space_group": "P2_1/c", "property": "refractive index and optical absorption", "method": {"name": "r²SCAN+rVV10 by independent particles, moved to HSE06's gap, without excitons, local fields, phonons or spin–orbit coupling", "program": "dft", "known_error": "In our tests on 54 crystals with direct gaps over 1.2 eV, it missed the refractive index measured below the gap by 3% on average, while Abbe numbers were about a quarter too high, and absorption near the edge was often only half the measured."}, "notes": ["Local fields would lower the index and the absorption most for light polarised perpendicular to its chains.", "The onsets share the error of HSE06's gap. In our tests on 150 semiconductors to which it gave 1 to 4 eV, HSE06 missed the measured gap by 0.3 eV on average, and was up to about 1 eV too narrow in ionic ones.", "The remaining notes are on the crystal's structure and ground state.", "The gap in r²SCAN+rVV10 is typically 20 to 30% too narrow, by our tests."], "values": {"refractive_index_at_long_wavelengths": 1.86, "electronic_permittivity": 3.46, "refractive_index_at_589_nm": 1.91, "refractive_index_at_589_nm_by_polarisation": {"at 41° from c": 1.69, "at 38° from a": 1.92, "along b": 2.11}, "birefringence_at_long_wavelengths": 0.379, "birefringence_at_589_nm": 0.418, "abbe_number": 22, "onset_of_direct_absorption_at_1_per_μm_eV": 3.89, "onset_above_band_gap_eV": 0.29, "onset_of_direct_absorption_at_10_per_μm_eV": 4.67, "direct_absorption_at_589_nm_per_μm": 0, "efficiency_of_an_ideal_solar_cell_0.5_μm_thick_by_direct_absorption_percent": 0.2}, "structure": {"cell": {"a": 8.276, "b": 5.965, "c": 13.565, "beta": 92.72}, "sites": [["Cd", "2a", 0, 0, 0], ["C", "4e", 0.0964, 0.0122, 0.6134], ["C", "4e", 0.3016, 0.718, 0.9142], ["C", "4e", 0.3472, 0.0948, 0.9098], ["C", "4e", 0.4678, 0.1642, 0.1524], ["C", "4e", 0.4915, 0.0574, 0.8655], ["N", "4e", 0.1118, 0.1818, 0.5714], ["N", "4e", 0.2514, 0.5751, 0.4341], ["N", "4e", 0.4383, 0.6644, 0.8726], ["H", "4e", 0.2218, 0.583, 0.9344], ["H", "4e", 0.3063, 0.2619, 0.9271], ["H", "4e", 0.3563, 0.2056, 0.1872], ["H", "4e", 0.4306, 0.6947, 0.6536], ["Se", "4e", 0.0714, 0.7544, 0.6779]], "relaxed_in": "r²SCAN+rVV10", "starting_structure": "a measured one from the Crystallography Open Database"}, "ground_state": {"method": "r²SCAN+rVV10", "program": "dft", "energy_above_hull_meV_per_atom": 276, "magnetic_order": "none"}, "notes_on_the_results": {"notes": ["Every transition is moved up by 0.81 eV, which makes the least direct gap 3.62 eV, as in HSE06. The band gap in HSE06 is 3.59 eV, and without phonons nothing is absorbed between the two.", "The transition across r²SCAN+rVV10's least direct gap, at Γ, is forbidden or nearly so: its Kane energy 2|p|²/m is under 0.01 eV. The first transition at that point whose mean Kane energy is 1 eV or more lies 2.07 eV higher.", "The polarisations' onsets lie close together: their spread, from where one reaches 1 per μm to where all do, is 0.05 eV.", "Up to 11 eV, the mean ε₂, smoothed by 0.1 eV, has 5 peaks, of which the lowest in energy and the most prominent are 0.80 at 4.6 eV, 7.1 at 6.0 eV, 7.0 at 6.4 eV and 2.5 at 9.8 eV.", "The remaining notes are on the crystal's structure and ground state.", "Its volume ends 6% smaller than in the measured structure from which it began. The calculation leaves out thermal and zero-point expansion."]}, "run_times": {"this_property": ["HSE06 single point with band energies (54 atoms, 18 k-points, bands at 7 k-points): 42 s on 32 vCPUs (AMD EPYC).", "r²SCAN+rVV10 single point with independent-particle optics (54 atoms, 24 k-points, 12-point k-mesh for the optics, 279 bands, k·p interpolation between the k-points): 57 s on 16 vCPUs (AMD EPYC).", "r²SCAN+rVV10 single point with independent-particle optics (54 atoms, 24 k-points, 1 k-point for the optics, 81 empty bands): 35 s on 16 vCPUs (AMD EPYC).", "Together these used 47 vCPU-minutes."]}}